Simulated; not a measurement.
{"formula": "NiPt", "space_group": "P-1", "property": "relaxed structure and formation energy", "method": {"name": "r²SCAN", "program": "dft", "known_error": "On magnetic metals in our tests, it missed measured formation enthalpies by 0.08 eV per atom and volumes by 2% on average. Its competing phases and elements may have used any of our builds. Put on one zero, their energies agreed within 0.13 meV per atom in nine of ten, but about one magnetic run in fifty ended in another state."}, "notes": ["A learned potential took the relaxation's first steps, and DFT finished it. No distortion of lower symmetry was looked for, except any that an order of spins or orbitals brings, so the crystal may be unstable against one.", "The values with spin–orbit coupling rest on a further run, with no atom moved and the spins started along c. All the others leave it out.", "The hull is built from a list of measured and predicted phases of these elements, in the same method. Most of those were relaxed by a learned potential and then loosely by DFT, which in a few left the potential's cell as it was.", "In our tests the cohesive energies of 22 transition metals missed by 0.4 eV per atom on average, and a compound carries its elements' errors in proportion.", "The states at the Fermi level are averaged over about 0.1 eV.", "A label such as Ni1 counts that element's sites, in the structure's order.", "The formation energy is relative to ferromagnetic fcc Ni and fcc Pt.", "r²SCAN can give a metal moments that are too large, or that the real one lacks, and can choose the wrong order."], "values": {"formation_energy_eV_per_atom": -0.089, "energy_above_hull_meV_per_atom": 43, "cohesive_energy_eV_per_atom": 5.26, "band_gap_eV": 0.0, "states_at_fermi_level_per_eV_per_atom": 0.89, "unenhanced_sommerfeld_coefficient_mJ_per_K2_per_mol_of_atoms": 2.1, "density_g_per_cm3": 15.9, "volume_Å3_per_atom": 13.25, "magnetic_order": "ferromagnetic", "kind_of_order_is_decided_in_this_method": true, "net_moment_μB_per_formula_unit": 1.25, "formation_energy_with_spin_orbit_eV_per_atom": -0.082, "band_gap_with_spin_orbit_eV": 0.0, "states_at_fermi_level_with_spin_orbit_per_eV_per_atom": 0.95, "dimensions_of_bonding": 3, "is_polar": false, "nearest_neighbours_Å": {"Ni–Pt": 2.55, "Ni–Ni": 2.61}, "neighbours": {"Ni1 and Ni2": "7 Pt at 2.55 to 2.78 Å and 5 Ni at 2.62 to 2.73 Å [cuboctahedron]", "Ni3": "5 Ni at 2.61 to 2.72 Å and 7 Pt at 2.62 to 2.79 Å [cuboctahedron]", "Pt1 and Pt3": "6 Ni at 2.59 to 2.70 Å and 6 Pt at 2.65 to 2.77 Å [cuboctahedron]", "Pt2 and Pt4": "8 Ni at 2.55 to 2.79 Å and 4 Pt at 2.65 to 2.77 Å [cuboctahedron]"}, "lowest_mixture_of_other_formulas": [{"formula": "Ni4Pt3", "space_group": "Immm", "share_of_atoms": 0.636, "formation_energy_eV_per_atom": -0.113, "structure_is_from": "Alexandria"}, {"formula": "Ni3Pt5", "space_group": "P4/mmm", "share_of_atoms": 0.364, "formation_energy_eV_per_atom": -0.125, "structure_is_from": "Alexandria"}], "energy_above_that_mixture_meV_per_atom": 29}, "measured": ["Measured on Pt0.5Ni0.5 (alloy, disordered fcc, Fm-3m): Sommerfeld coefficient 12.81 mJ/(K²·mol of atoms) (polycrystal, disordered, low-temperature specific heat).", "Measured on Pt0.5Ni0.5 (alloy, disordered fcc, Fm-3m): band gap 0 eV (a metal, no gap).", "Measured on NiPt (P4/mmm): formation enthalpy -19 kJ/mol (298 K, calorimetry).", "Measured on NiPt (P4/mmm): formation enthalpy -19 kJ/mol, or -0.096 eV/atom (298 K, calorimetry).", "Measured on NiPt (disordered, Fm-3m): saturation moment per atom 0.25 μB (disordered, vibrating sample magnetometer).", "Measured on Ni0.5Pt0.5 (alloy, Fm-3m): saturation moment per atom 0.22 μB (average moment per atom)."], "structure": {"cell": {"a": 4.564, "b": 5.328, "c": 7.037, "alpha": 68.3, "beta": 89.5, "gamma": 89.81}, "sites": [["Ni", "2i", 0.1644, 0.0896, 0.3297], ["Ni", "2i", 0.3331, 0.6626, 0.6675], ["Ni", "2i", 0.4992, 0.2539, 0.0025], ["Pt", "1a", 0, 0, 0], ["Pt", "1c", 0, 0.5, 0], ["Pt", "2i", 0.1753, 0.5822, 0.3307], ["Pt", "2i", 0.3384, 0.145, 0.6597]], "relaxed_in": "r²SCAN", "before_relaxation": {"source": "a calculated one from the Alexandria database", "space_group": "P-1", "cell": {"a": 4.609, "b": 5.367, "c": 7.073, "alpha": 68.19, "beta": 89.85, "gamma": 89.77}, "sites": [["Ni", "2i", 0.1642, 0.0859, 0.3342], ["Ni", "2i", 0.332, 0.662, 0.6699], ["Ni", "2i", 0.4981, 0.2549, 0.0011], ["Pt", "1a", 0, 0, 0], ["Pt", "1c", 0, 0.5, 0], ["Pt", "2i", 0.1745, 0.5798, 0.334], ["Pt", "2i", 0.3405, 0.145, 0.6647]]}}, "notes_on_the_results": {"notes": ["The crystal lies 43 meV per atom above another structure of this formula, one from the Materials Project in space group P4/mmm. That structure has a formation energy of −0.132 eV per atom and 13.1 Å³ per atom, and is listed with 2 atoms in its primitive cell. On its own mesh of k-points, that structure's gap is zero in r²SCAN. The Materials Project or the COD lists a sample in that space group."]}, "run_times": {"relaxation_and_ground_state": ["The learned potential PET-OMat, first guess at the structure, which DFT may not use (12 atoms): 8 s on 4 vCPUs (Intel Xeon).", "r²SCAN single point (12 atoms, 72 k-points, spin-polarised): 28 s on 4 vCPUs (AMD EPYC).", "r²SCAN single point, 50 runs: from 12 s (12 atoms, 320 k-points, light settings) to 2.7 min (24 atoms, 160 k-points, spin-polarised, light settings) on 16 vCPUs (AMD EPYC), summing to 54 min.", "r²SCAN relaxation, 4 runs (spin-polarised): from 41 s (12 atoms, 240 k-points, 5 steps) to 2.5 min (24 atoms, 140 k-points, 6 steps) on 16 vCPUs (AMD EPYC), summing to 5.9 min.", "r²SCAN single point with band energies, 2 runs (12 atoms, 630 k-points, bands at 369 k-points, spin-polarised): 89 to 95 s each on 16 vCPUs (AMD EPYC).", "r²SCAN single point with density of states (12 atoms, 120 k-points, 960-point k-mesh for the density of states, spin-polarised): 43 s on 16 vCPUs (AMD EPYC).", "r²SCAN+SOC single point with density of states (12 atoms, 120 k-points, 960-point k-mesh for the density of states): 2.6 min on 16 vCPUs (AMD EPYC).", "Together these used 18 vCPU-hours."]}}